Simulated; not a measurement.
{"formula": "C6H6LiNO4", "space_group": "P2_1/c", "property": "relaxed structure and formation energy", "method": {"name": "r²SCAN+rVV10", "program": "dft", "known_error": "On molecular and organic crystals with hydrogen in our tests, none with a Hubbard U, it put 14 formation energies 0.1 eV per atom below their measured enthalpies, and made volumes 5% too small, on average. Its competing phases and elements may have used any of our builds. Put on one zero, their energies agreed within 0.13 meV per atom in nine of ten, but about one magnetic run in fifty ended in another state."}, "notes": ["The hull is built from a list of measured and predicted phases of these elements, in the same method. Most of those were relaxed by a learned potential and then loosely by DFT, which in a few left the potential's cell as it was.", "The formation energy leaves out zero-point energy, which matters with so much hydrogen.", "An organic compound can lie far above the hull and still keep, since its bonds change only over high barriers.", "The groups are judged by their atoms' distances, and leave out bonds to metals.", "A label such as C1 counts that element's sites, in the structure's order.", "The formation energy is relative to bcc Li, graphite, O₂ molecules, N₂ molecules and H₂ molecules.", "Our list of phases has no other structure of this formula, so none was compared.", "The gap in r²SCAN+rVV10 is typically 20 to 30% too narrow, by our tests."], "structure": {"cell": {"a": 8.541, "b": 9.93, "c": 7.865, "beta": 89.1}, "sites": [["Li", "4e", 0.0888, 0.1005, 0.0591], ["C", "4e", 0.0506, 0.6518, 0.772], ["C", "4e", 0.1701, 0.6086, 0.8992], ["C", "4e", 0.1883, 0.0268, 0.4401], ["C", "4e", 0.2618, 0.7024, 0.9841], ["C", "4e", 0.2903, 0.0648, 0.5645], ["C", "4e", 0.367, 0.6607, 0.1042], ["O", "4e", 0.0116, 0.2355, 0.2064], ["O", "4e", 0.0201, 0.571, 0.6532], ["O", "4e", 0.3139, 0.1107, 0.0375], ["O", "4e", 0.4735, 0.012, 0.7635], ["N", "4e", 0.3778, 0.5283, 0.1453], ["H", "4e", 0.1204, 0.1044, 0.3779], ["H", "4e", 0.2509, 0.6908, 0.4584], ["H", "4e", 0.3079, 0.168, 0.6039], ["H", "4e", 0.3669, 0.0817, 0.9319], ["H", "4e", 0.383, 0.077, 0.1262], ["H", "4e", 0.4427, 0.7276, 0.1739]], "relaxed_in": "r²SCAN+rVV10", "before_relaxation": {"source": "a measured one from the Crystallography Open Database", "space_group": "P2_1/c", "cell": {"a": 8.705, "b": 9.938, "c": 7.967, "beta": 90.19}, "sites": [["Li", "4e", 0.0896, 0.1017, 0.0587], ["C", "4e", 0.0481, 0.6506, 0.7725], ["C", "4e", 0.1683, 0.608, 0.8997], ["C", "4e", 0.1886, 0.027, 0.4398], ["C", "4e", 0.2578, 0.7028, 0.9839], ["C", "4e", 0.2913, 0.0637, 0.5624], ["C", "4e", 0.3619, 0.6622, 0.1033], ["O", "4e", 0.0161, 0.2393, 0.2047], ["O", "4e", 0.0203, 0.5704, 0.6529], ["O", "4e", 0.3107, 0.1067, 0.0368], ["O", "4e", 0.471, 0.0101, 0.7638], ["N", "4e", 0.3753, 0.53, 0.1434], ["H", "4e", 0.1312, 0.094, 0.3821], ["H", "4e", 0.2467, 0.7042, 0.4586], ["H", "4e", 0.3034, 0.156, 0.5905], ["H", "4e", 0.349, 0.082, 0.946], ["H", "4e", 0.366, 0.076, 0.112], ["H", "4e", 0.4248, 0.7269, 0.1582]]}}, "values": {"formation_energy_eV_per_atom": -0.578, "energy_above_hull_meV_per_atom": 256, "cohesive_energy_eV_per_atom": 4.92, "band_gap_eV": 2.98, "gap_is_direct": false, "least_direct_gap_eV": 3.09, "density_g_per_cm3": 1.62, "volume_Å3_per_atom": 9.26, "magnetic_order": "none", "covalent_groups_of_non_metals_per_formula_unit": {"C6H4NO3": 1, "H2O": 1}, "dimensions_of_bonding": 2, "is_polar": false, "nearest_neighbours_Å": {"O–H": 0.98, "C–H": 1.08, "C–O": 1.25, "O–N": 1.31, "C–C": 1.37, "Li–O": 1.88}, "neighbours": {"Li": "4 O at 1.88 to 1.95 Å [LiO₄ tetrahedron, angles 93 to 118°]", "C1": "2 O at 1.25 and 1.26 Å (125° apart) and 1 C at 1.50 Å", "C2": "3 C (2 at 1.39 and 1 at 1.50 Å)", "C3 and C4": "1 H at 1.08 to 1.09 Å and 2 C at 1.37 to 1.39 Å (C–C–C 120°)", "C5 and C6": "1 H at 1.08 Å, 1 N at 1.35 to 1.36 Å and 1 C at 1.37 to 1.38 Å (N–C–C 120 to 121°)", "O1": "1 C at 1.25 Å and 1 Li at 1.88 Å", "O2": "1 C at 1.26 Å and 2 Li at 1.94 and 1.95 Å", "O3": "2 H at 0.98 Å (103° apart) and 1 Li at 1.93 Å", "O4": "1 N at 1.31 Å", "N": "1 O at 1.31 Å and 2 C at 1.35 and 1.36 Å", "H1, H2, H3 and H6": "1 C at 1.08 to 1.09 Å", "H4": "1 O at 0.98 Å, facing 1 O at 1.74 Å (O–H···O 171°)", "H5": "1 O at 0.98 Å, facing 1 O at 1.75 Å (O–H···O 163°)"}, "shortest_distances_of_other_pairs_Å": {"Li–Li": 2.68}, "lowest_mixture_of_other_formulas": [{"formula": "(NH4)2CO3·H2O", "space_group": "Pnma", "share_of_atoms": 0.472, "formation_energy_eV_per_atom": -0.855, "structure_is_from": "OQMD"}, {"formula": "C", "share_of_atoms": 0.278}, {"formula": "Li2CO3", "space_group": "C2/c", "share_of_atoms": 0.167, "formation_energy_eV_per_atom": -2.05, "structure_is_from": "the Materials Project"}, {"formula": "H2O", "space_group": "R-3", "share_of_atoms": 0.083, "formation_energy_eV_per_atom": -1.067, "structure_is_from": "the Materials Project"}], "energy_above_that_mixture_meV_per_atom": 256}, "measured": ["Measured at 130 K: a = 8.705 Å, b = 9.938 Å, c = 7.967 Å and β = 90.19° (White et al., Crystal Growth & Design, 2014; COD 4511785). The relaxed volume is 3.2% smaller. In the measured cell, the relaxed fractional coordinates put every atom but H within 0.06 Å of its measured place, and every H within 0.20 Å. A measured place of H is often rough, above all where it was found with X-rays, which hardly see H and put it too near the atom that it is bonded to.", "Measured: volume 9.57 Å³/atom (130 K, diffraction)."], "notes_on_the_results": {"notes": ["DFT reaches this structure both by itself and after a learned potential has taken the relaxation's first steps. No distortion of lower symmetry was looked for, except any that an order of spins or orbitals brings, so the crystal may be unstable against one.", "Through its 4 O, Li shares an edge with 1 Li. That count leaves out C and N.", "The strongest bonds, judged by their lengths, form layers, and the shortest contact between those is O–H at 1.75 Å. Between atoms other than H it is O–O at 2.71 Å.", "The relaxed crystal is itself among the listed phases, and the Materials Project or the COD lists a sample in its space group.", "No moments survive from a start with parallel spins.", "The band gap is indirect, from Γ to the zone-boundary point k = (0.5, 0, 0). The least direct gap lies at a point near k = (0.3, 0, 0.05). Here k is in the reciprocal axes of the conventional cell."]}, "run_times": {"relaxation_and_ground_state": ["The learned potential PET-MAD, first guess at the structure, which DFT may not use (72 atoms): 25 s on 4 vCPUs (Intel Xeon).", "r²SCAN+rVV10 single point, 2 runs (72 atoms, 16 k-points, spin-polarised): 16 to 18 s each on 16 vCPUs (AMD EPYC).", "r²SCAN+rVV10 relaxation, 4 runs (72 atoms): from 17 s (12 k-points, 6 steps) to 36 s (16 k-points, 11 steps) on 16 vCPUs (AMD EPYC), summing to 1.7 min.", "r²SCAN+rVV10 single point with band energies, 3 runs (72 atoms, 16 k-points): from 12 s (bands at 20 k-points) to 29 s (bands at 69 k-points) on 16 vCPUs (AMD EPYC), summing to 55 s.", "Together these used 52 vCPU-minutes."]}}